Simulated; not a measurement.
{"material": "amorphous Hf₂Si₂O₅N₂", "defect": "interstitial N", "method": "These results are calculated by density functional theory, in the hybrid HSE06 unless a key names another functional. The film is modelled by 6 periodic cells, with no surface, which were chosen from 12 for a low energy, a wide gap and few dangling bonds. First the learned potential PET-MAD-S 1.6 quenched them from the melt at about 70 K/ps, with springs to keep hot anions from pairing. r²SCAN then aged each by keeping whichever of over 100 local disturbances lowered it, and r²SCAN+rVV10 relaxed it to zero stress. Plain r²SCAN then relaxed its atoms once more. Each site is a random hollow of a cell. The film only relaxes about the defect, and isn't melted or annealed with it. The search can move the defect by a bond or more, and to another place at each charge. Our plane-wave PAW DFT code relaxed each charge at fixed volume and spin, first in r²SCAN (500 eV) from distorted starts and from the neighbouring charges' structures, and then in HSE06 (450 eV) from the best of those, at Γ. Spin–orbit coupling and zero-point motion are left out. Charged cells have Kumagai and Oba's correction, and vertical levels that of Gake et al., both in our own code, with the film's dielectric constants from perturbation theory in r²SCAN, at Γ in one to three of its cells.", "known_error": "In our tests, mostly on vacancies, H and main-group guests in oxides and nitrides, a site's thermodynamic level in HSE06 moved by 0.05 eV in VASP at the same structures (root mean square), by 0.2 in a cell four times as large, and by 0.2 with 60% more starts, which moved a mean of six sites by 0.1. Most hardly moved, and a few by 1 eV or more. Those starts moved HSE06's vertical levels by 0.4 eV, and formation energies in both HSE06 and r²SCAN by 0.2, apart from two sites in Si₃N₄. Where we compared them, HSE06's gaps of such cells lay from about 1.5 eV under measured ones (SiO₂ and AlN) to about 1 over (Nb₂O₅), so whether a level near an edge is in a real film's gap isn't settled.", "check_against_measurements": "We found no measured level of an identified defect in an amorphous nitride. In HSE06, eleven vertical levels in amorphous oxides were 0.9 eV from measured absorption, photoemission and detrapping energies (root mean square), which misses our bar of 0.6, though an absorption also has the attraction that these leave out. The error in a change was 1.2 eV, against 2.1 for predicting none. HSE06's thermodynamic levels in two silicate glasses failed against redox potentials in melts: under 80% of pairs were in order, and changes were worse than predicting none. A melt compensates each charge and these cells don't, and the errors follow the defect's charge, by about 1 eV for each unit.", "definitions": "A level is the Fermi level at which two relaxed charges are equal in energy, whatever barrier lies between them. A vertical level keeps the atoms of its first charge, and has no attraction between electron and hole. Each method's edges are its own highest filled and lowest empty levels of the same cell with nothing added. They can be tail states, and they and the film's own traps can lie on the miscoordinated atoms that a fast quench leaves. U is the level at which a charge gains an electron less that at which it loses one. It is given only at sites where every carrier is on or beside the defect, so its mean needn't be the difference of the mean levels. A carrier counts as spread if under about half of it lies in a sphere of 15 atoms' volume. So small a cell can't hold a shallow, hydrogen-like state. A state with no unpaired electron is spin-restricted. Each method has its own state of each charge, which is the lowest that it found, except that one with a spread carrier has to be 0.7 eV lower to count, and one with a carrier trapped elsewhere 0.5 eV. Charges that weren't tried can be lower, as the film itself can trap further carriers. A bond is any contact within 0.45 Å of the covalent radii's sum that no third atom bridges at over 80°. Formation energies have the Fermi level at the method's own valence edge, and exchange atoms with N₂ molecules. They leave out what the glass itself gained, where undoing the defect shows a gain. An atom's spin or share is that in its Voronoi cell.", "charges_tried": ["+1", "0", "−1", "−2", "−3"], "site": "3 of 6", "place_angstrom": [10.82, 2.28, 0.51], "the_host_cells_atoms_by_number_of_bonds_in_r2scan": {"Hf": {"5": 3, "6": 10, "7": 6, "8": 1}, "N": {"3": 8, "4": 12}, "O": {"2": 19, "3": 29, "4": 2}, "Si": {"4": 20}}, "structure_before_relaxing_made_from_the_r2scan_host": {"lattice_angstrom": [[11.173, -0.176, -0.069], [-0.179, 10.905, -0.076], [-0.07, -0.076, 11.481]], "positions_angstrom": {"Hf1": [9.82, 8.28, 0.69], "Hf2": [6.39, 10.63, 3.7], "Hf3": [3.21, 0.43, 2.74], "Hf4": [1.34, 8.07, 3.59], "Hf5": [1.79, 8.19, 10.33], "Hf6": [5.56, 7.29, 6.98], "Hf7": [5.02, 3.92, 2.46], "Hf8": [0.6, 6.17, 7.95], "Hf9": [10.5, 5.46, 2.31], "Hf10": [8.42, 5.91, 7.16], "Hf11": [3.77, 10.14, 5.66], "Hf12": [1.84, 3.45, 2.27], "Hf13": [9.34, 8.34, 8.86], "Hf14": [0.58, 10.73, 4.97], "Hf15": [7.4, 6.37, 3.82], "Hf16": [4.96, 10.08, 8.61], "Hf17": [9.96, 3.58, 8.81], "Hf18": [3.8, 6.68, 1.12], "Hf19": [6.39, 7.44, 10.22], "Hf20": [0.14, 4.32, 5.33], "N21": [3.0, 10.17, 9.88], "N22": [1.26, 10.11, 2.89], "N23": [10.41, 0.23, 6.31], "N24": [4.33, 10.01, 3.67], "N25": [6.77, 5.69, 5.77], "N26": [5.77, 7.52, 0.62], "N27": [3.21, 7.57, 2.92], "N28": [-0.15, 3.75, 3.24], "N29": [8.05, 8.77, 10.76], "N30": [10.16, 4.67, 6.95], "N31": [0.41, 4.94, 9.56], "N32": [5.6, 9.84, 10.6], "N33": [5.9, 3.23, 7.0], "N34": [0.13, 6.4, 4.53], "N35": [2.65, 0.86, 4.87], "N36": [6.21, 8.26, 3.45], "N37": [6.58, 3.26, 1.05], "N38": [10.32, 7.41, 7.2], "N39": [2.17, 6.42, 11.23], "N40": [5.38, 3.5, 9.83], "O41": [4.33, 7.89, 5.35], "O42": [5.39, 3.59, 4.41], "O43": [4.85, 5.0, 0.46], "O44": [5.8, 5.7, 2.91], "O45": [6.05, 0.85, 8.27], "O46": [3.55, 0.02, 7.58], "O47": [10.53, 1.79, 8.65], "O48": [4.35, 5.33, 6.32], "O49": [3.27, 4.53, 8.61], "O50": [7.12, 5.39, 10.91], "O51": [9.33, 2.32, 4.76], "O52": [8.28, 7.71, 2.04], "O53": [7.72, 0.86, 0.13], "O54": [3.26, 2.95, 6.56], "O55": [5.73, 0.74, 5.55], "O56": [3.17, 4.92, 2.18], "O57": [9.19, 3.77, 10.67], "O58": [1.89, 7.54, 8.53], "O59": [3.61, 2.39, 2.49], "O60": [2.57, 3.73, 10.94], "O61": [8.31, -0.14, 4.65], "O62": [9.6, 10.22, 8.66], "O63": [3.36, 8.66, 0.29], "O64": [2.17, 3.65, 4.31], "O65": [8.97, 2.17, 2.0], "O66": [6.62, 1.28, 2.65], "O67": [8.96, 6.23, 9.4], "O68": [0.69, 4.64, 0.92], "O69": [8.75, 5.17, 3.04], "O70": [10.76, 0.79, 3.36], "O71": [9.62, 6.13, 0.47], "O72": [10.89, 8.16, 10.39], "O73": [1.35, 1.44, 1.63], "O74": [0.79, 2.49, 5.97], "O75": [1.96, 9.22, 5.37], "O76": [1.73, 5.15, 6.59], "O77": [4.94, 7.91, 8.85], "O78": [6.12, 5.7, 8.39], "O79": [7.99, 1.48, 6.75], "O80": [5.44, 9.36, 6.83], "O81": [8.77, 7.02, 5.28], "O82": [7.54, 7.78, 7.85], "O83": [10.33, 10.18, 1.06], "O84": [6.92, 9.84, 1.54], "O85": [10.72, 8.76, 4.64], "O86": [3.07, 1.92, 9.27], "O87": [7.95, 4.03, 8.35], "O88": [1.12, 0.15, 8.35], "O89": [0.06, 7.61, 2.02], "O90": [4.17, 0.23, 1.01], "Si91": [2.61, 0.43, 8.86], "Si92": [5.66, 4.38, 5.75], "Si93": [6.31, 4.06, 8.46], "Si94": [2.3, 2.42, 5.38], "Si95": [6.02, 4.16, 11.29], "Si96": [10.72, 0.36, 7.96], "Si97": [0.38, 0.22, 2.14], "Si98": [9.03, 0.92, 5.64], "Si99": [1.39, 4.95, 10.96], "Si100": [10.34, 7.39, 5.42], "Si101": [8.78, 5.3, 10.76], "Si102": [3.14, 4.48, 7.02], "Si103": [9.96, 2.28, 3.25], "Si104": [7.15, 10.2, -0.09], "Si105": [4.07, 10.05, -0.21], "Si106": [6.72, 8.21, 1.81], "Si107": [4.5, 8.25, 3.76], "Si108": [7.47, 1.9, 1.4], "Si109": [3.61, 3.38, 9.73], "Si110": [6.37, 1.56, 6.84], "N111": [10.82, 2.28, 0.51]}}, "gap_in_hse06_ev": 4.3, "gap_in_r2scan_ev": 3.34, "levels": [{"charges": "+1/0", "above_valence_edge_in_hse06_ev": 1.49, "below_conduction_edge_in_hse06_ev": 2.81, "above_valence_edge_in_r2scan_ev": 0.87}, {"charges": "0/−1", "above_valence_edge_in_hse06_ev": 2.48, "below_conduction_edge_in_hse06_ev": 1.82, "above_valence_edge_in_r2scan_ev": 1.84}, {"charges": "−1/−2", "above_valence_edge_in_hse06_ev": 2.81, "below_conduction_edge_in_hse06_ev": 1.5, "above_valence_edge_in_r2scan_ev": 1.97, "notes_on_hse06": ["Here neither charge is the lowest anywhere in the gap."]}, {"charges": "−2/−3", "above_valence_edge_in_hse06_ev": 1.79, "below_conduction_edge_in_hse06_ev": 2.51, "above_valence_edge_in_r2scan_ev": 1.21}, {"charges": "−1/−3", "above_valence_edge_in_hse06_ev": 2.3, "below_conduction_edge_in_hse06_ev": 2.0, "above_valence_edge_in_r2scan_ev": 1.59}, {"charges": "0/−3", "above_valence_edge_in_hse06_ev": 2.36, "below_conduction_edge_in_hse06_ev": 1.94, "above_valence_edge_in_r2scan_ev": 1.67}], "vertical_levels": [{"from_charge": "+1", "to_charge": "0", "above_valence_edge_in_hse06_ev": 2.84, "below_conduction_edge_in_hse06_ev": 1.47}, {"from_charge": "0", "to_charge": "+1", "above_valence_edge_in_hse06_ev": 0.18, "below_conduction_edge_in_hse06_ev": 4.12}, {"from_charge": "0", "to_charge": "−1", "above_valence_edge_in_hse06_ev": 3.69, "below_conduction_edge_in_hse06_ev": 0.62}, {"from_charge": "−1", "to_charge": "0", "above_valence_edge_in_hse06_ev": 1.25, "below_conduction_edge_in_hse06_ev": 3.05}, {"from_charge": "−2", "to_charge": "−3", "above_valence_edge_in_hse06_ev": 3.24, "below_conduction_edge_in_hse06_ev": 1.06}, {"from_charge": "−3", "to_charge": "−2", "above_valence_edge_in_hse06_ev": 0.63, "below_conduction_edge_in_hse06_ev": 3.68}], "u_by_charge_in_hse06_ev": {"0": 0.99, "−1": 0.33, "−2": -1.02}, "states_in_hse06": [{"charge": "+1", "unpaired_electrons": 0, "carriers": "on or beside the defect", "lowest_of_the_charges_tried_at_fermi_levels": "below 1.49 eV", "formation_energy_in_hse06_ev": 0.55, "formation_energy_in_r2scan_ev": 0.99, "correction_included_in_hse06_ev": 0.2, "bonds_of_the_added_N": "N at 1.24, Hf at 2.25, Hf at 2.35, Hf at 2.37, Hf at 2.46 Å", "N_atoms_that_moved_over_1.2_angstrom_and_may_have_moved_the_defect": 2, "new_bonds_between_anions": ["N30–N111 at 1.24 Å"], "unpaired_electrons_tried_in_either_method": [0, 2], "starts": {"HSE06": 1, "r²SCAN": 28}, "largest_force_ev_per_angstrom": 0.032, "relaxed_positions_of_atoms_that_moved_over_0.15_angstrom": {"Hf8": [0.73, 6.19, 8.03], "Hf17": [9.93, 3.55, 9.03], "Hf20": [0.35, 4.38, 5.2], "N30": [9.47, 4.44, 5.94], "N38": [10.33, 7.18, 7.21], "O51": [9.17, 2.16, 4.64], "O61": [8.27, -0.32, 4.74], "N111": [10.28, 4.63, -4.55]}}, {"charge": "0", "unpaired_electrons": 1, "carriers": "on or beside the defect", "lowest_of_the_charges_tried_at_fermi_levels": "above 1.49 eV and below 2.36 eV", "formation_energy_in_hse06_ev": 2.04, "formation_energy_in_r2scan_ev": 1.86, "bonds_of_the_added_N": "N at 1.36, Hf at 2.19, Hf at 2.23, Hf at 2.29 Å", "N_atoms_that_moved_over_1.2_angstrom_and_may_have_moved_the_defect": 2, "new_bonds_between_anions": ["N30–N111 at 1.36 Å"], "atoms_with_most_spin": [{"atom": "N30", "spin": 0.59, "from_the_added_atom_angstrom": 1.4, "bonds": "N at 1.36, Hf at 2.13, Hf at 2.13 Å"}, {"atom": "N111", "spin": 0.27}], "unpaired_electrons_tried_in_either_method": [1, 3], "starts": {"HSE06": 1, "r²SCAN": 34}, "largest_force_ev_per_angstrom": 0.018, "relaxed_positions_of_atoms_that_moved_over_0.15_angstrom": {"Hf17": [9.94, 3.51, 9.0], "N30": [9.46, 4.51, 5.98], "N38": [10.28, 7.26, 7.2], "O51": [9.15, 2.13, 4.63], "O61": [8.26, -0.34, 4.76], "N111": [10.32, 4.6, -4.4]}}, {"charge": "−1", "unpaired_electrons": 0, "carriers": "on or beside the defect", "formation_energy_in_hse06_ev": 4.52, "formation_energy_in_r2scan_ev": 3.69, "correction_included_in_hse06_ev": 0.05, "bonds_of_the_added_N": "N at 1.49, Hf at 2.11, Hf at 2.18, Hf at 2.22, Hf at 2.26 Å", "N_atoms_that_moved_over_1.2_angstrom_and_may_have_moved_the_defect": 2, "new_bonds_between_anions": ["N30–N111 at 1.49 Å"], "other_minima": [{"uncorrected_energy_over_this_in_hse06_ev": 1.23, "unpaired_electrons": 0}], "unpaired_electrons_tried_in_either_method": [0, 2], "starts": {"HSE06": 2, "r²SCAN": 27}, "largest_force_ev_per_angstrom": 0.042, "relaxed_positions_of_atoms_that_moved_over_0.15_angstrom": {"Hf17": [9.94, 3.46, 9.0], "N30": [9.45, 4.49, 5.99], "N38": [10.28, 7.25, 7.18], "O47": [10.51, 1.67, 8.76], "O51": [9.1, 2.07, 4.59], "O57": [9.15, 3.77, 10.82], "O61": [8.23, -0.39, 4.79], "O81": [8.7, 7.24, 5.21], "N111": [10.37, 4.58, -4.27]}}, {"charge": "−2", "unpaired_electrons": 1, "carriers": "on or beside the defect", "formation_energy_in_hse06_ev": 7.33, "formation_energy_in_r2scan_ev": 5.67, "correction_included_in_hse06_ev": 0.34, "bonds_of_the_added_N": "Si at 1.75, Hf at 2.24, Hf at 2.42 Å", "N_atoms_that_moved_over_1.2_angstrom_and_may_have_moved_the_defect": 1, "atoms_with_most_spin": [{"atom": "N111", "spin": 0.85}], "unpaired_electrons_tried_in_either_method": [1], "starts": {"HSE06": 1, "r²SCAN": 30}, "largest_force_ev_per_angstrom": 0.014, "relaxed_positions_of_atoms_that_moved_over_0.15_angstrom": {"Hf1": [9.96, 8.32, 0.59], "Hf5": [1.73, 8.34, 10.47], "Hf14": [0.49, 10.72, 4.81], "O58": [1.84, 7.68, 8.61], "O67": [8.72, 6.29, 9.41], "O70": [10.96, 0.92, 3.47], "O72": [10.75, 7.89, 10.15], "O73": [0.91, -1.19, 0.34], "O74": [0.79, 2.61, 6.12], "O83": [9.95, 10.09, 1.5], "Si97": [0.54, -0.23, 1.65], "N111": [12.44, 1.19, 1.52]}}, {"charge": "−3", "unpaired_electrons": 0, "lowest_of_the_charges_tried_at_fermi_levels": "above 2.36 eV", "formation_energy_in_hse06_ev": 9.12, "formation_energy_in_r2scan_ev": 6.87, "correction_included_in_hse06_ev": 0.88, "bonds_of_the_added_N": "Si at 1.71, Hf at 2.10, Hf at 2.21 Å", "N_atoms_that_moved_over_1.2_angstrom_and_may_have_moved_the_defect": 1, "unpaired_electrons_tried_in_either_method": [0], "starts": {"HSE06": 2, "r²SCAN": 15}, "largest_force_ev_per_angstrom": 0.015, "relaxed_positions_of_atoms_that_moved_over_0.15_angstrom": {"Hf1": [10.01, 8.35, 0.6], "Hf5": [1.74, 8.32, 10.47], "Hf12": [1.76, 3.32, 2.23], "Hf14": [0.45, 10.71, 4.8], "O63": [3.49, 8.62, 0.23], "O67": [8.78, 6.27, 9.38], "O70": [10.78, 0.85, 3.6], "O72": [10.76, 7.89, 10.15], "O73": [0.95, -1.23, 0.35], "O74": [0.79, 2.61, 6.16], "O83": [10.0, 10.16, 1.42], "Si97": [0.61, -0.16, 1.62], "N111": [12.58, 1.17, 1.54]}}]}